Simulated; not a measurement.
{"formula": "K2PuHfTe4", "space_group": "P2/m", "property": "orbital make-up of the electronic states", "method": {"name": "r²SCAN+rVV10, with Löwdin's projections of the states", "program": "our DFT code", "known_error": "In our tests on 61 crystals, our DFT code and VASP agreed within 0.05 eV on a centre and 1 point on a share nine times in ten, but another choice of orbitals often changes a share by 10 to 60% of itself, and typically moves a centre by 0.1 eV, or by 0.3 for an early metal's d and 0.7 for a metal's p."}, "notes": ["Our DFT code projects the states on free atoms' orbitals, made orthogonal by Löwdin's method, and our own script averages over energy, so counts and shares are approximate.", "A shell's centre is the mean energy of the middle 80% of its filled states, over all its element's atoms, and its marks are the means around their 10% and 90% points. Its count includes its share of the bonds, so a formally empty shell has one too.", "Energies are from the Fermi level, and states are counted down to −12 eV, or −17 for K 3p, Pu 6d, Hf 5d, Te 5s and Te 5p. A shell may have gaps between its marks, so its centre is a mean and needn't be a level. Weight in a distant band can pull a mark far out, and the centre too.", "In reality the 5f states of Pu are much changed by spin–orbit coupling and by correlation, which are left out, so their figures are only a rough guide.", "Densities of states are of both spins, and are converged to about 5%, except beside narrow peaks and in dips. Those at the Fermi level are averaged over about 0.1 eV, so beside a steep edge they take in its tail.", "The empty d shell of K isn't projected on, though those of Ca, Sr and Ba are. So the other atoms' figures take in part of that weight, and can read up to about a fifth higher than they would beside one of those three.", "The rest of the states lies in shells that aren't named, such as most elements' outer s, or in no orbital, as between the atoms. Most metals' empty p shells aren't projected on, so their neighbours' counts and shares take in part of that weight.", "The d shell of Pu is wide enough to take in part of the neighbours' states, so its weight in the filled states and at the Fermi level can be too high.", "These states are calculated without spin–orbit coupling, which would split Hf 5d and Te 5p.", "The remaining notes are on the crystal's structure and ground state.", "A partly filled 5f shell has several states in r²SCAN, and a calculation can end in one that is up to 0.1 eV per atom above the lowest, with another gap and another ranking of the magnetic orders. In our tests, r²SCAN's volumes for metals with moments on plutonium ran from 6% too small to 10% too large.", "The ground state's moments on plutonium are the spins alone, without the orbital moments that spin–orbit coupling brings. The real moments on plutonium, and their order, may be quite different, and in many such metals they vanish.", "DFT can miss strong correlation in the 5f bands of plutonium, so the real states at the Fermi level may be quite different.", "r²SCAN+rVV10 can give a metal moments that are too large, or that the real one lacks, and can choose the wrong order."], "structure": {"cell": {"a": 7.604, "b": 4.337, "c": 8.525, "beta": 106.76}, "sites": [["K", "1a", 0, 0, 0], ["K", "1e", 0.5, 0.5, 0], ["Pu", "1f", 0, 0.5, 0.5], ["Hf", "1g", 0.5, 0, 0.5], ["Te", "2m", 0.2585, 0, 0.7138], ["Te", "2n", 0.2839, 0.5, 0.2959]], "relaxed_in": "r²SCAN+rVV10", "starting_structure": "a calculated one from the Alexandria database"}, "values": {"filled_shells": {"K 3p": {"electrons_per_atom": 6.0, "centre_eV": -15.3, "lower_mark_eV": -15.6, "upper_mark_eV": -15.0}, "Pu 6d": {"electrons_per_atom": 2.1, "centre_eV": null, "lower_mark_eV": null, "upper_mark_eV": -2.0}, "Pu 5f": {"electrons_per_atom": 5.6, "centre_eV": -0.87, "lower_mark_eV": -1.8, "upper_mark_eV": -0.2}, "Hf 5d": {"electrons_per_atom": 2.7, "centre_eV": null, "lower_mark_eV": null, "upper_mark_eV": -0.5}, "Te 5s": {"electrons_per_atom": 1.7, "centre_eV": -11.63, "lower_mark_eV": -12.2, "upper_mark_eV": -10.6}, "Te 5p": {"electrons_per_atom": 4.7, "centre_eV": -3.23, "lower_mark_eV": -4.6, "upper_mark_eV": -2.1}}, "states_at_the_fermi_level_per_eV_per_atom": 0.47, "mean_states_per_eV_per_atom_in_ranges_from_the_fermi_level": {"−1.5 to 0 eV": 0.5, "−0.3 to 0 eV": 0.55, "0 to 0.3 eV": 0.4, "0 to 1.5 eV": 0.6}, "shares_at_the_fermi_level_percent": {"Pu 5f": 61, "Hf 5d": 21, "Te 5p": 7, "Pu 6d": 7, "the rest": 4}, "states_at_the_fermi_level_per_eV_per_atom_of_its_element": {"Pu 6d": 0.26, "Pu 5f": 2.28, "Hf 5d": 0.8, "Te 5s": 0.003, "Te 5p": 0.069}}, "ground_state": {"method": "r²SCAN+rVV10", "program": "our DFT code", "energy_above_hull_meV_per_atom": 25, "magnetic_order": "ferromagnetic"}, "notes_on_the_results": {"notes": ["Part of Pu 6d lies far down, among the s bands, which pull its lower mark down to −11.6 eV, and can pull its centre too, which comes out at −4.64 eV, so neither is given as a value.", "Part of Hf 5d lies far down, among the s bands, which pull its lower mark down to −8.3 eV, and can pull its centre too, which comes out at −3.34 eV, so neither is given as a value.", "Within 1.5 eV of the Fermi level the density of states, per eV and atom and averaged over about 0.1 eV, is highest (1.13) at −1.05 eV. It stays above half of that from −1.18 to −0.93 eV. Unaveraged, it is under 0.002, as in a gap or a very light band, from about −0.93 to −0.63 eV."]}, "run_times": {"this_property": ["Our DFT code, r²SCAN+rVV10 single point with density of states, 2 runs (8 atoms, 1,080-point k-mesh for the density of states, spin-polarised): 2.7 min (672 k-points) and 3.6 min (200 k-points) on 16 vCPUs."]}}